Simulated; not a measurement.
{"formula": "NaHP2O6", "space_group": "C2/c", "property": "effective masses", "method": {"name": "r²SCAN without spin–orbit coupling or phonons, as the bare bands' conductivity masses, averaged over each edge's carriers at 300 K", "program": "The DFT code and BoltzTraP2 26.3.1", "known_error": "We have no test on bands as narrow as its holes', whose masses depend strongly on the functional, and whose real carriers often hop as small polarons, while in our tests the electrons' masses of 12 semiconductors were 8% off HSE06's."}, "notes": ["A carrier's mass is the harmonic mean over directions.", "The distance to the next band is the least at one k-point, among the states within 0.1 eV of the edge.", "Coordinates of k are in the reciprocal axes of the conventional cell.", "The remaining notes are on the crystal's structure and ground state.", "The gap in r²SCAN is typically 20 to 30% too narrow, by our tests."], "structure": {"cell": {"a": 11.054, "b": 11.149, "c": 4.649, "beta": 109.53}, "sites": [["Na", "4e", 0, 0.1804, 0.25], ["H", "4e", 0, 0.6691, 0.25], ["P", "8f", 0.1841, 0.419, 0.6624], ["O", "8f", 0.0847, 0.323, 0.6449], ["O", "8f", 0.1459, 0.4649, 0.3167], ["O", "8f", 0.1798, 0.1122, 0.2043]], "relaxed_in": "r²SCAN", "starting_structure": "a calculated one from the Alexandria database"}, "values": {"electron_mass_mₑ": 0.57, "electron_masses_by_direction_mₑ": {"at 24° from c": 0.54, "along b": 0.58, "at 19° from [101]": 0.59}, "electron_density_of_states_mass_mₑ": 0.56, "effective_density_of_conduction_states_at_300_K_per_cm3": 1.1e+19, "conduction_bottom_at": "Γ", "distance_to_the_next_conduction_band_eV": 2.18, "hole_mass_mₑ": 19, "hole_masses_by_direction_mₑ": {"at 3° from a": 12, "at 3° from the normal to the ab plane": 27, "along b": 27}, "hole_density_of_states_mass_mₑ": 23, "effective_density_of_valence_states_at_300_K_per_cm3": 2.7e+21, "valence_top_at": "near k = (0.22, 0, 0.36)", "distance_to_the_next_valence_band_eV": 0.0}, "ground_state": {"method": "r²SCAN", "program": "dft", "energy_above_hull_meV_per_atom": 35, "magnetic_order": "none"}, "run_times": {"this_property": ["r²SCAN single point with band energies, 5 runs (20 atoms, 36 k-points): from 5 s (bands at 64 k-points) to 29 s (bands at 302 k-points) on 16 vCPUs, summing to 82 s.", "r²SCAN single point with band energies (20 atoms, 36 k-points, bands at 1 k-point): 5 s on 4 vCPUs (AMD EPYC).", "BoltzTraP2, band interpolation and Boltzmann transport (20 atoms, 6 bands, 516 irreducible k-points): 8 s on 4 vCPUs (AMD EPYC).", "Together these used 23 vCPU-minutes."]}}